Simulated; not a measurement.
{"formula": "LiTaO3", "space_group": "R3c", "property": "point defect", "of": {"defect": "Ti on Ta's site"}, "method": {"name": "HSE06 supercell at one k-point, with the atoms relaxed from where r²SCAN left them after a search in PBEsol, and corrected for its size, with r²SCAN's changes of energy in a larger supercell of 190 atoms", "program": "VASP 6.6.1, with our DFT code for the band gap and the permittivities, and pydefect 0.10.1 for the correction", "known_error": "Only two deep acceptors' levels were checked, which were 0.06 and 0.13 eV deeper than measured; those tests had no larger supercell and no relaxation in the hybrid."}, "notes": ["Charges from +3 to −2 were calculated, in a supercell of 80 atoms whose images lie 10.3 Å apart. There, at one mean-value k-point, away from Γ, VASP relaxed 30 defect structures with PBEsol, and then, with r²SCAN, the best at each charge that the defect held. A relaxation stops, often at its first step in the second functional, once it is predicted to gain under 4 meV more in the first or 8 meV in the second, and that gain is counted. One that runs out of steps may have up to 50 meV left. The size correction (after Kumagai and Oba) uses a static permittivity of 33 to 39 by axis.", "Where Ti has a partly filled d or f shell, its levels are less sure, since its starting structures and spins are r²SCAN's, and a hybrid too can misplace such a shell.", "This Ti has no valence electron left to give once the defect's charge is −1, so at +3 the further holes are on the host's atoms, some of which may have formed a new bond. Only the nearest neighbours are listed, so longer bonds may be left out.", "In such a compound of Ta, HSE06's gap may be too wide as well as too narrow, and the levels' depths err with it.", "The remaining notes are on the crystal's structure and ground state.", "In a wide-gap oxide of Ti, V, Nb, Ta, Mo or W, the gap in r²SCAN is typically 0 to 15% below the measured edge of absorption, by our tests.", "With spin–orbit coupling a gap in r²SCAN is usually too narrow, so it needn't be nearer the real one than the gap without."], "caution": "Some of these results are doubtful; see the notes after them.", "structure": {"cell": {"a": 5.136, "c": 13.8}, "sites": [["Li", "6a", 0, 0, 0], ["Ta", "6a", 0, 0, 0.2168], ["O", "18b", 0.0471, 0.3437, 0.2856]], "relaxed_in": "r²SCAN", "starting_structure": "a measured one from the Crystallography Open Database"}, "values": {"host_band_gap_eV": 5.41, "stable_charges": null, "transition_levels": [{"charges": "+3/-1", "above_valence_band_eV": null, "below_conduction_band_eV": null}, {"charges": "-1/-2", "above_valence_band_eV": 4.7, "below_conduction_band_eV": 0.71}]}, "ground_state": {"method": "r²SCAN", "program": "our DFT code", "energy_above_hull_meV_per_atom": 0, "magnetic_order": "none"}, "notes_on_the_results": {"notes": ["VASP then relaxed the perfect cell and six of the defect's structures in HSE06, on the same lattice. The perfect cell's atoms moved by up to 0.02 Å, which gained 0.08 eV, and the defect's structures were given the same moves beforehand. The valence-band top is the perfect cell's highest level, moved by r²SCAN's step from its k-point to the true top. The gap of 5.41 eV is HSE06's by our DFT code on r²SCAN's structure, plus the 0.02 eV by which relaxing widened it at the cell's k-point. These values leave out spin–orbit coupling, which narrows the ground state's gap by 0.13 eV.", "The study in r²SCAN has these doubts. The closed shell at a charge of +1 came out unstable beside a stable open one, from whose structure it wasn't started. So a lower form or spin of it may have been missed, and its energy and levels aren't settled. The hybrid started only from its structures, so a level beside a charge of +1 isn't settled here either.", "With r²SCAN, VASP also relaxed the states that are stable or nearly so in a larger supercell, of 190 atoms whose images lie 13.7 Å apart, and corrected them likewise. That changed their energies by +0.12 eV at +3, +0.01 eV at +2, −0.01 eV at +1, −0.01 eV at 0, 0.00 eV at −1 and +0.09 eV at −2. HSE06 wasn't run in that cell, and its energies at those charges are given the same changes. A still larger cell might move a level by up to as much again, either way.", "As the Fermi level rises through the gap, the defect's charge seems to go from +3 to −1, then −2. (+3/−1) isn't settled, and came out 1.26 eV above the valence-band top and 4.15 eV below the conduction-band bottom. It takes more than one electron at once (negative U), and there the charge +2 lies 0.02 eV higher, +1 lies 0.07 eV higher and 0 lies 0.28 eV higher. (−1/−2) lies 4.70 eV above the valence-band top and 0.71 eV below the conduction-band bottom.", "Counting from the valence-band top, the study from r²SCAN's energies, in HSE06's gap of 5.39 eV on r²SCAN's structure, has (+3/+2) at 1.00 eV; (+2/−1) at 1.16 eV; (−1/−2) at 4.90 eV. Not all of that study's levels are settled.", "At a charge of −1, it has 6 O at 1.86 to 2.10 Å, where Ta had 6 O at 1.90 to 2.07 Å. At a charge of −2, with one unpaired electron and 87% of the atoms' spin on one Ti, it has 6 O at 1.94 to 2.09 Å, where Ta had 6 O at 1.90 to 2.07 Å. At a charge of +3, it has 5 O at 1.77 to 2.04 Å, where Ta had 6 O at 1.90 to 2.07 Å, and lies 0.6 Å off the site, and one O atom has moved 1.5 Å off its site.", "At a charge of +1 it can rearrange, but the best such structure that was found misses being stable by 0.07 eV where it comes nearest: it has 6 O at 1.81 to 2.15 Å, where Ta had 6 O at 1.90 to 2.07 Å, and lies 0.3 Å off the site, and one O atom has moved 1.0 Å off its site.", "The defect's own relaxation in HSE06 gained 0.06 eV at +3, 0.06 eV at +2, 0.03 eV at +1, 0.04 eV at 0, 0.00 eV at −1 and 0.05 eV at −2.", "The following capture's numbers are only for information, and aren't settled, since one of its two states isn't counted as stable. At a charge of 0 the defect can capture an electron from the conduction-band bottom, which frees 4.42 eV. The atoms then move, by 2.8 amu^½ Å in mass-weighted distance, and give 1.66 eV to phonons, so the emission peaks at 2.76 eV. Of that relaxation, 0.41 eV is the correction for the cell's size, mostly for the ions' polarisation beyond it. The motion and its forces are only those within the cell. By the forces that set off that motion, the phonons' mean energy is 57 meV, and so the Huang–Rhys factor is 29. That makes the band 0.72 eV wide at half its height in the cold, and 0.81 eV at 300 K. The two states' parabolas cross 1.2 eV up, which is the classical barrier to capture without light. Any error in HSE06's gap passes into these energies. This capture is at the level (0/−1), 0.98 eV above the valence-band top and 4.42 eV below the conduction-band bottom. That isn't among the levels above, since the state at a charge of 0 misses being stable by 0.28 eV where it comes nearest. In that state, with one unpaired electron and 77% of the atoms' spin on one O, it has 6 O at 1.85 to 2.09 Å, where Ta had 6 O at 1.90 to 2.07 Å.", "The remaining notes are on the crystal's structure and ground state.", "Learned potentials relaxed some other structures of this formula and put them higher, and DFT didn't calculate them, so one may still be lower."]}, "run_times": {"this_property": ["Our DFT code, r²SCAN single point (10 atoms, 108 k-points): 4 s on 4 vCPUs (Intel Xeon 6975P-C).", "Our DFT code, HSE06 single point with band energies (10 atoms, 4×4×4 k-mesh, bands at 3 k-points): 14 s on 16 vCPUs (Intel Xeon).", "Our DFT code, r²SCAN single point with band energies (10 atoms, 6×6×6 k-mesh, bands at 4 k-points): 6 s on 4 vCPUs (AMD EPYC 9R45).", "Our DFT code, r²SCAN DFPT Γ-point phonons, permittivity and Born charges with their ground state (10 atoms, 108 k-points, 108-point k-mesh for the density and further k-points of its own for the field's response): 42 s on 4 vCPUs (Intel Xeon Platinum 8259CL).", "pydefect, finite-size charge corrections, 43 runs: 1 to 3 s each on 4 vCPUs, summing to 83 s.", "Its runs, timed or not, include those on the perfect crystal, and the semilocal search for the defect's structures."]}}